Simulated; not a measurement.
{"formula": "Ca3NiIn3Sn2", "space_group": "P-62m", "property": "relaxed structure and formation energy", "method": {"name": "r²SCAN", "program": "dft", "known_error": "On alloys and other crystals with few anions or none in our tests, it missed measured formation enthalpies by 0.05 eV per atom and volumes by 1.5% on average. Its competing phases and elements may have used any of our builds. Put on one zero, their energies agreed within 0.13 meV per atom in nine of ten, but about one magnetic run in fifty ended in another state."}, "notes": ["The values with spin–orbit coupling rest on a further run, with no atom moved. All the others leave it out.", "The hull is built from a list of measured and predicted phases of these elements, in the same method. Most of those were relaxed by a learned potential and then loosely by DFT, which in a few left the potential's cell as it was.", "In our tests the cohesive energies of 22 transition metals missed by 0.4 eV per atom on average, and a compound carries its elements' errors in proportion.", "The states at the Fermi level are averaged over about 0.1 eV.", "Our list of phases has no other structure of this formula, so none was compared.", "r²SCAN puts grey tin, the reference for Sn, about 0.1 eV per atom too far below white tin, the metal (against the real difference in Mehl et al., arXiv:2010.07168). So a metal's formation energy can be about 0.1 eV too high for each Sn atom, as our fit to measured intermetallics also finds, with a wide scatter. That changes its energy above the hull only where elemental Sn is a competing phase."], "values": {"formation_energy_eV_per_atom": -0.537, "energy_above_hull_meV_per_atom": 43, "cohesive_energy_eV_per_atom": 3.27, "band_gap_eV": 0.0, "states_at_fermi_level_per_eV_per_atom": 0.27, "unenhanced_sommerfeld_coefficient_mJ_per_K2_per_mol_of_atoms": 0.65, "density_g_per_cm3": 5.68, "volume_Å3_per_atom": 24.73, "magnetic_order": "none", "formation_energy_with_spin_orbit_eV_per_atom": -0.541, "band_gap_with_spin_orbit_eV": 0.0, "states_at_fermi_level_with_spin_orbit_per_eV_per_atom": 0.28, "dimensions_of_bonding": 3, "is_polar": false, "nearest_neighbours_Å": {"Ni–In": 2.83, "In–Sn": 3.0, "Ca–Ni": 3.04}, "neighbours": {"Ca": "1 Ni at 3.04 Å, 4 Sn at 3.22 Å and 6 In (4 at 3.46 and 2 at 3.58 Å)", "Ni": "6 In at 2.83 Å and 3 Ca at 3.04 Å", "In": "2 Ni at 2.83 Å, 2 Sn at 3.00 Å, 2 In at 3.04 Å and 6 Ca (4 at 3.46 and 2 at 3.58 Å)", "Sn": "3 In at 3.00 Å and 6 Ca at 3.22 Å"}, "lowest_mixture_of_other_formulas": [{"formula": "CaSn", "space_group": "Cmcm", "share_of_atoms": 0.444, "formation_energy_eV_per_atom": -0.75, "structure_is_from": "the Materials Project"}, {"formula": "CaIn2", "space_group": "P6_3/mmc", "share_of_atoms": 0.333, "formation_energy_eV_per_atom": -0.594, "structure_is_from": "the Materials Project"}, {"formula": "NiIn", "space_group": "P6/mmm", "share_of_atoms": 0.222, "formation_energy_eV_per_atom": -0.222, "structure_is_from": "the Materials Project"}], "energy_above_that_mixture_meV_per_atom": 43}, "structure": {"cell": {"a": 7.597, "c": 4.453}, "sites": [["Ca", "3f", 0.4001, 0, 0], ["Ni", "1a", 0, 0, 0], ["In", "3g", 0.7693, 0, 0.5], ["Sn", "2d", "1/3", "2/3", 0.5]], "relaxed_in": "r²SCAN", "before_relaxation": {"source": "a guess, made by putting other elements into a known structure and scaling its cell", "space_group": "P-62m", "cell": {"a": 7.58, "c": 4.54}, "sites": [["Ca", "3f", 0.415, 0, 0], ["Ni", "1a", 0, 0, 0], ["In", "3g", 0.7548, 0, 0.5], ["Sn", "2d", "1/3", "2/3", 0.5]]}}, "notes_on_the_results": {"notes": ["DFT reaches this structure both by itself and after a learned potential has taken the relaxation's first steps. No distortion of lower symmetry was looked for, except any that an order of spins or orbitals brings, so the crystal may be unstable against one.", "The formation energy is relative to fcc Ca, ferromagnetic fcc Ni, tetragonal In and grey Sn.", "No lower state came from starting with parallel or opposed spins."]}, "run_times": {"relaxation_and_ground_state": ["The learned potential PET-OMat, first guess at the structure, which DFT may not use (9 atoms): 10 s on 4 vCPUs (AMD EPYC).", "r²SCAN single point, 8 runs: from 14 s (9 atoms, 200 k-points, light settings) to 38 s (18 atoms, 100 k-points, spin-polarised, light settings) on 4 vCPUs, summing to 2.8 min.", "r²SCAN single point, 2 runs (18 atoms, 144 k-points, spin-polarised, light settings): 22 to 26 s each on 16 vCPUs (AMD EPYC).", "r²SCAN relaxation, 2 runs (9 atoms): 18 s (96 k-points, 4 steps) and 41 s (225 k-points, 8 steps) on 4 vCPUs (AMD EPYC).", "r²SCAN single point with band energies (9 atoms, 243 k-points, bands at 116 k-points): 15 s on 16 vCPUs (AMD EPYC).", "r²SCAN single point with density of states (9 atoms, 112 k-points, 896-point k-mesh for the density of states): 25 s on 4 vCPUs (Intel Xeon).", "r²SCAN+SOC single point with density of states (9 atoms, 112 k-points, 896-point k-mesh for the density of states): 32 s on 16 vCPUs (AMD EPYC).", "Together these used 43 vCPU-minutes."]}}